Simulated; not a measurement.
{"fragment": "Ir(hfac)(CO)2", "formula": "IrC7HO4F6", "covered_by": "NH*, 9 in the cell, or 5.6 a nm²", "abbreviations": {"hfac": "hexafluoroacetylacetonate, C5HO2F6"}, "face": "Ir(111)", "about": "Part of a network of reactions for the thermal atomic layer deposition of Ir on itself. The slab was cut from the crystal at rev-vdW-DF2's lattice (a = 3.859 Å), and is 11.1 Å thick, with its lowest 67% of atoms held. In rev-vdW-DF2's tests of this slab with Cl, CO and an adatom, a finer k-mesh than the energies' moved an energy of adsorption by up to 0.02 eV (1.0%), a wider cell (where the site was the same) by 0.05 eV (2.3%), and more held layers by 0.06 eV (2.9%), where the percentages are of those energies' mean size.", "method": "Plane-wave PAW DFT in our DFT code. rev-vdW-DF2 made the structures and vibrations, from starts that learned potentials proposed, and r²SCAN+rVV10, optB88-vdW and RPBE are single points on those structures. optB88-vdW is close kin to rev-vdW-DF2, so their agreement shows little. RPBE has no dispersion, so it binds large fragments too weakly, to the slab and to each other. A star marks what is adsorbed. Energies are electronic, with no zero-point energy unless they say so. PET-MAD ran with D3 dispersion. The slab is Ir150, with its lowest 100 atoms held, in a cell of 1.61 nm² by 30 Å, with a dipole correction. Its k-mesh is 2×2 shifted for structures and 3×3 shifted for energies, which are extrapolated from a Gaussian smearing of 0.2 eV. Each energy had a search for lower electronic states. rev-vdW-DF2's also tested for a magnet, and the other methods have spin only where it found one. In a bond or a structure the slab's atoms are marked (s) and the layer's (l), and z is from the slab's highest atom under the layer alone. Atoms count as bonded within 1.22 times the sum of their covalent radii plus 0.1 Å, and hollows of different stacking aren't told apart. Wavenumbers are with the slab held still, so by the reduced mass the stretch of a bond to one of its atoms is too low, by up to about half where that atom is much the lighter. The layer is held still too, so the stretch of a heavy atom's bond to one of its light atoms can be several times too low. The layer's copies are spectators, and whatever the equation names is added to them. Every structure has that same count, which stay whole on the slab but are arranged anew, and its energy is taken against the layer alone, as its own search arranged it, which needn't be the lowest way. What is added can squeeze the spectators into the rest of a small cell, which can cost more than on a wide face at this coverage. Only a metal atom that is added, bare or in a complex, may bond to spectators, and not if one of its ligands is their like. Any other bond to one counts as another species, and so as another step. Whether such a layer would form, or last at a process's temperature, isn't tested here.", "the_layer_alone_in_rev-vdW-DF2": {"copies_by_their_bonds": {"N to 3 Ir": 9}}, "known_errors": ["Against 9 binding energies of H, O and small molecules on Ru, Rh and Ir, derived from measurements, the mean absolute error was 0.33 eV (29% of the mean size) in rev-vdW-DF2, 0.49 (43%) in r²SCAN+rVV10, 0.33 (29%) in optB88-vdW and 0.29 (25%) in RPBE. In rev-vdW-DF2, all of them were too strong. RPBE's error is mostly that of NH₃ and two alkanes, which it binds too weakly or not at all. In rev-vdW-DF2, 7 differences between them of over 0.2 eV (0.61 on average) were 25% off, and 100% had the right sign. So rev-vdW-DF2 missed our pass mark (0.2 eV and 25%, with differences under 50% off and 85% right in sign). Trends between faces are barely tested. No measured case had a halogen, a precursor or a large ligand, or was on Mo or a compound.", "In all 26 whole reactions that were checked against tabulated enthalpies (of metal halides, carbonyls and RuO₄), all four methods put the way from the gaseous precursor to the film too far uphill, by a mean 1.6 to 1.9 eV a molecule (47% to 57% of the mean size). Their spread doesn't show this error, and how it's shared among the steps is unknown.", "That check is of clean faces. Among spectators only two values were checked, water's binding among O on Ru and CO's barrier to burning among O on Rh (with 0.44 of a layer, against the measured 0.5), and the mean absolute error was 0.18 eV (20% of the mean size) in rev-vdW-DF2, 0.33 (37%) in r²SCAN+rVV10, 0.18 (21%) in optB88-vdW and 0.27 (30%) in RPBE. These are too few for a pass.", "A lower arrangement may exist. A fragment that is no step's reactant has seldom had such a start.", "Of 161 random states and tops on covered faces, a search twice as long from another seed found one lower by over 0.1 eV for 29 (18%), by 1.12 eV at most, and only a higher one for 25. It found one for 1 of the 2 that had none.", "In 14 random cases with no spin in the narrower cells, VASP's r²SCAN+rVV10 gave the saddles' heights over their two ends within 0.008 eV of this program's on average (1.0% of their mean size), and 0.04 eV at worst."], "search": "The learned potential PET-MAD relaxed 56 starts, and then 80 changes to the lowest. The starts brought the free molecule down onto the layer or into a hole in it, or took its poses from the clean face, so a lower form may lie behind a barrier. Another learned potential relaxed the lowest again. DFT relaxed 6 of the proposed structures.", "reaction": "Ir(hfac)(CO)2(g) → Ir(hfac)(CO)2*", "its_energy_eV": {"covered": {"rev-vdW-DF2": -2.74, "r²SCAN+rVV10": -3.29, "optB88-vdW": -2.84, "RPBE": -0.46, "range": "2.83 eV, 121% of their mean size (0.55 eV without RPBE)", "signs": "agree"}, "clean": {"rev-vdW-DF2": -2.85, "r²SCAN+rVV10": -3.62, "optB88-vdW": -2.84, "RPBE": -0.07}}, "rise_from_the_clean_face_eV": {"rev-vdW-DF2": 0.11, "r²SCAN+rVV10": 0.33, "optB88-vdW": 0.0, "RPBE": -0.39, "range": "0.72 eV, 347% of their mean size (0.33 eV without RPBE)", "signs": "differ, but only by RPBE's"}, "entrance": "PET-MAD pressed the molecule through the layer onto the slab and lifted it off in several ways, and DFT relaxed only the highest point of the lowest one or two, with the height of its centre held and springs that keep its bonds from stretching far, which can raise it. A point whose layer then moved by over 0.8 Å is passed over, so the easiest way in may be lower. It lay 3.8 Å from the slab, and at -0.87 eV against the free molecule in rev-vdW-DF2. So no clear barrier over the gas was seen, but the potential may hide one further in.", "in_rev-vdW-DF2": {"bonded": "Ir to 3 Ir; C to 1 Ir (×2)", "bonded_on_the_clean_face": "Ir to 3 Ir; C to 1 Ir (×4)", "bonds_to_the_slab_Å": {"Ir1–Ir(s)": [2.63, 2.74, 2.76], "C2–Ir(s)": [1.95], "C4–Ir(s)": [1.95]}, "own_bonds_Å": {"Ir1–C2": 2.03, "C2–O3": 1.19, "Ir1–C4": 2.02, "C4–O5": 1.2, "Ir1–O6": 2.11, "O6–C7": 1.27, "C7–C8": 1.4, "C8–C10": 1.4, "Ir1–O11": 2.09, "C10–O11": 1.27, "C10–C12": 1.54, "C12–F13": 1.35, "C12–F14": 1.35, "C12–F15": 1.36, "C7–C16": 1.54, "C16–F17": 1.36, "C16–F18": 1.36, "C16–F19": 1.35}, "bader_charge_e": -0.71, "bader_charges_e": {"Ir1": 0.69, "C2": 0.79, "O3": -1.1, "C4": 0.78, "O5": -1.11, "O6": -1.06, "C7": 0.81, "C8": -0.04, "C10": 0.8, "O11": -1.06, "C12": 1.74, "F13": -0.62, "F14": -0.63, "F15": -0.62, "C16": 1.74, "F17": -0.63, "F18": -0.62, "F19": -0.63}, "work_function_eV": {"the_layer_alone": 3.6, "with_it": 4.35}, "wavenumbers_cm-1": "21 24 28 36 45 60 72 81 91 95 102 123 131 154 175 183 229 240 247 255 258 310 342 392 439 446 468 471 480 484 502 506 512 556 573 576 656 669 715 724 790 792 918 1060 1068 1071 1115 1131 1134 1199 1249 1445 1506 1512 1733 1754 3111", "to_the_nearest_spectators_Å": ["F14–H(l) 2.20", "F19–H(l) 2.36", "O5–H(l) 2.39"], "structure_Å": "Ir1 0.00 0.00 2.09; C2 -1.53 1.33 1.96; O3 -2.07 1.87 2.88; C4 1.42 1.44 1.96; O5 1.93 2.00 2.88; O6 1.54 -1.13 2.97; C7 1.37 -2.19 3.66; C8 0.17 -2.79 4.04; H9 0.22 -3.67 4.67; C10 -1.09 -2.25 3.76; O11 -1.39 -1.23 3.06; C12 -2.30 -3.00 4.35; F13 -2.11 -3.32 5.65; F14 -3.44 -2.28 4.27; F15 -2.51 -4.17 3.67; C16 2.66 -2.84 4.18; F17 2.63 -4.19 4.01; F18 2.81 -2.61 5.51; F19 3.76 -2.38 3.56; Ir(s) -0.01 -1.19 -0.26; Ir(s) -1.44 1.12 0.02; Ir(s) 1.36 1.19 0.03; H(l) -3.97 -2.04 2.14; H(l) 4.02 -0.52 2.13; H(l) 4.09 2.72 2.14"}, "run_times": ["a search for a fragment's layers with the learned potential PET-MAD (200 atoms): 5,851 s on 16 vCPUs (AMD EPYC).", "anneals by molecular dynamics, and relaxations with a learned potential, and not DFT (168 atoms): 184 s on one shared H100.", "relaxations with a learned potential, and not DFT, 2 runs (168 to 187 atoms): 1 to 2 s each on one shared H100.", "rev-vdW-DF2 relaxation of a slab in our DFT code, 11 runs (168 to 187 atoms): 226 to 2,004 s each on 16 vCPUs (AMD EPYC, Intel Xeon).", "a run of our DFT code that needed more memory, 5 runs (168 to 187 atoms): 263 to 1,045 s each on 16 vCPUs (AMD EPYC, Intel Xeon).", "rev-vdW-DF2 single point on a slab in our DFT code, with a search for lower electronic states, 5 runs (168 to 187 atoms): 798 to 1,884 s each on 32 vCPUs (AMD EPYC, Intel Xeon).", "a search for a fragment's poses with the learned potential PET-MAD (169 atoms): 2,943 s on 16 vCPUs (AMD EPYC).", "a search for a fragment's poses among spectators with the learned potential PET-MAD (187 atoms): 1,814 s on 16 vCPUs (AMD EPYC).", "r²SCAN+rVV10 single point on a slab in our DFT code, with a search for lower electronic states, 4 runs (168 to 187 atoms): 609 to 1,367 s each on 16 vCPUs (AMD EPYC, Intel Xeon).", "optB88-vdW single point on a slab in our DFT code, with a search for lower electronic states, 4 runs (168 to 187 atoms): 286 to 458 s each on 16 vCPUs (AMD EPYC, Intel Xeon).", "RPBE single point on a slab in our DFT code, with a search for lower electronic states, 4 runs (168 to 187 atoms): 168 to 321 s each on 16 vCPUs (AMD EPYC, Intel Xeon).", "rev-vdW-DF2 single point on a slab in our DFT code, with a search for lower electronic states, 2 runs (168 atoms): 119 to 190 s each on 16 vCPUs (Intel Xeon).", "rev-vdW-DF2 force constants of an adsorbate by finite differences in our DFT code, 4 runs (187 atoms): 1,657 to 3,575 s each on 16 vCPUs (AMD EPYC, Intel Xeon).", "rev-vdW-DF2 relaxation with a molecule's height held in our DFT code, with the learned potential PET-MAD choosing the steps (187 atoms): 2,317 s on 16 vCPUs (Intel Xeon)."]}